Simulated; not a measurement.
{"formula": "SrCaGa", "space_group": "Pnma", "property": "plasma frequency and Fermi velocity", "method": {"name": "r²SCAN", "program": "The DFT code and BoltzTraP2 26.3.1", "known_error": "In our tests on 28 metals, its plasma frequencies missed the measured ones by 13% in the median and were mostly too high, most of all in the magnets Fe and FeSn, at 1.7 and 2.6 times the measured."}, "notes": ["BoltzTraP2 interpolated the bands from 630 irreducible k-points. The sums over the Fermi surface are at 300 K, without spin–orbit coupling. The plasma frequency is Drude's, unscreened. All electrons are taken to have one mean free path λ, which isn't calculated. Correlations that make electrons heavier are left out.", "These are the figures of the magnetic order that is given, and can change much with that order."], "caution": "The crystal's structure or ground state is in some doubt; see the notes after the results.", "values": {"plasma_frequency_eV": 1.9, "rms_fermi_velocity_1e5_m_per_s": 2.69, "resistivity_times_mean_free_path_1e-16_ohm_m2": 41.6, "lowest_plasma_frequency_eV": 1.32, "highest_plasma_frequency_eV": 2.57, "resistivity_times_mean_free_path_along_best_axis_1e-16_ohm_m2": 26.5, "resistivity_times_mean_free_path_along_worst_axis_1e-16_ohm_m2": 66.4, "spin_polarisation_of_current_percent": -78}, "structure": {"cell": {"a": 8.285, "b": 5.012, "c": 9.58}, "sites": [["Sr", "4c", 0.0258, 0.25, 0.1755], ["Ca", "4c", 0.1449, 0.25, 0.5701], ["Ga", "4c", 0.2655, 0.25, 0.8844]], "relaxed_in": "r²SCAN", "starting_structure": "a calculated one from the Alexandria database"}, "ground_state": {"method": "r²SCAN", "program": "dft", "energy_above_hull_meV_per_atom": 22, "magnetic_order": "ferromagnetic"}, "notes_on_the_results": {"notes": ["The plasma frequency is 2.57 eV along b, 1.58 along a and 1.32 along c, with a root mean square of 1.90.", "The resistivity times λ is 26.5 × 10⁻¹⁶ Ω m² along b, 51.6 along a and 66.4 along c, with a harmonic mean of 41.6.", "The mean plasma frequency is 0.63 eV for the majority spin and 1.79 eV for the minority spin, which add in squares. In these sums the two spins have 0.14 and 0.49 states per eV and atom, with root-mean-square velocities of 1.87 and 2.89 × 10⁵ m/s. With one relaxation time, the current's spin polarisation is 78%, in favour of the minority spin.", "The remaining notes are on the crystal's structure and ground state.", "DFT often gives a metal weak moments that the real one lacks, so this one's may not be real."]}, "run_times": {"this_property": ["r²SCAN single point with band energies, 7 runs (12 atoms, 224 k-points, spin-polarised): from 32 s (bands at 45 k-points) to 84 s (bands at 630 k-points) on 16 vCPUs (AMD EPYC), summing to 7.0 min.", "BoltzTraP2, band interpolation and Boltzmann transport, 4 runs (12 atoms): from 3 s (15 bands, 45 irreducible k-points) to 5 s (16 bands, 630 irreducible k-points) on 4 vCPUs (Intel Xeon), summing to 14 s.", "Together these used 1.9 vCPU-hours."]}}